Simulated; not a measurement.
{"formula": "CaYbNBr", "space_group": "R3m", "property": "spin–orbit splittings at the band edges", "method": {"name": "r²SCAN with spin–orbit coupling", "program": "dft", "known_error": "In our tests on 11 semiconductors with no atom heavier than tellurium, r²SCAN's split-off energies were typically 5% under the measured ones (in Carrier and Wei, arXiv:cond-mat/0403409), while its gaps are usually too narrow, and its spin splittings have had only one test against measurement (Sakano et al., arXiv:1205.3005)."}, "notes": ["The bands, and so the gap, were made self-consistent with spin–orbit coupling, with no atom moved.", "The remaining notes are on the crystal's structure and ground state.", "r²SCAN binds trivalent Yb too weakly, by about 0.6 eV for each Yb atom beyond its usual error, and divalent YbCl₂ by 0.4, in our tests against measurement.", "r²SCAN puts ytterbium's filled 4f states too high, so the real gap may be much wider than r²SCAN's."], "values": {"r²SCAN_gap_without_the_coupling_eV": 0.1, "r²SCAN_gap_with_the_coupling_eV": 0.0}, "structure": {"cell": {"a": 3.66, "c": 20.568}, "sites": [["Ca", "3a", 0, 0, 0], ["Yb", "3a", 0, 0, 0.4524], ["N", "3a", 0, 0, 0.7296], ["Br", "3a", 0, 0, 0.2269]], "relaxed_in": "r²SCAN", "starting_structure": "a calculated one from the Open Quantum Materials Database"}, "ground_state": {"method": "r²SCAN", "program": "dft", "energy_above_hull_meV_per_atom": 32, "magnetic_order": "none"}, "notes_on_the_results": {"notes": ["With the coupling any gap is under 0.05 eV in this functional, so there are no band edges to tell of.", "The remaining notes are on the crystal's structure and ground state.", "Spin–orbit coupling takes the ground state's density of states at the Fermi level from 0.00 to 2.32 per eV per atom."]}, "run_times": {"this_property": ["r²SCAN+SOC single point with band energies (4 atoms, 242 k-points, with a search for the band edges over many further k-points): 6 s on 16 vCPUs (AMD EPYC)."]}}